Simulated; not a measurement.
{"formula": "AgZnScF6", "space_group": "P-31c", "property": "spin–orbit splittings at the band edges", "method": {"name": "r²SCAN with spin–orbit coupling", "program": "dft", "known_error": "In our tests on 11 semiconductors with no atom heavier than tellurium, r²SCAN's split-off energies were typically 5% under the measured ones (in Carrier and Wei, arXiv:cond-mat/0403409), while its gaps are usually too narrow, and its spin splittings have had only one test against measurement (Sakano et al., arXiv:1205.3005)."}, "notes": ["The bands, and so the gap, were made self-consistent with spin–orbit coupling, with no atom moved.", "The crystal has an inversion, which with time reversal keeps every level twofold, so no band's spins are split.", "The remaining notes are on the crystal's structure and ground state.", "r²SCAN puts Cu's and Ag's filled d levels too high, so such a compound's gap is typically 1 to 2 eV too narrow, and can close."], "values": {"r²SCAN_gap_without_the_coupling_eV": 3.18, "r²SCAN_gap_with_the_coupling_eV": 3.1, "valence_top_at": "M", "conduction_bottom_at": "Γ", "valence_spin_splitting_meV": 0, "valence_spin_splitting_coefficient_α_eV_Å": 0, "conduction_spin_splitting_meV": 0, "conduction_spin_splitting_coefficient_α_eV_Å": 0}, "structure": {"cell": {"a": 5.444, "c": 10.007}, "sites": [["Ag", "2b", 0, 0, 0], ["Zn", "2c", "1/3", "2/3", 0.25], ["Sc", "2d", "2/3", "1/3", 0.25], ["F", "12i", 0.0014, 0.3727, 0.642]], "relaxed_in": "r²SCAN", "starting_structure": "a calculated one from the Alexandria database"}, "ground_state": {"method": "r²SCAN", "program": "dft", "energy_above_hull_meV_per_atom": 49, "magnetic_order": "none"}, "notes_on_the_results": {"notes": ["Without the coupling, neither edge is a threefold level that lies clear of the other bands, so no split-off energy is given."]}, "run_times": {"this_property": ["r²SCAN+SOC single point with band energies (18 atoms, 48 k-points, with a search for the band edges over many further k-points): 15 s on 16 vCPUs (AMD EPYC)."]}}